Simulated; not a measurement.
{"series": "Ions by the loss of O from the nitryl compounds XNO2, in the gas", "what_changes": "the group X", "about": "These values are gathered from the members' own records, and the series may have further members that aren't given here. A pair of members is compared in the methods that have both. The methods disagree on it if two put it in opposite orders, each by more than any stated margin, and it's otherwise too close to tell if one is within that margin. Signs are counted likewise. A percentage is null where the mean size is within the margin. Agreement between methods doesn't show that they're right.", "quantities": [{"quantity": "the threshold at 0 K of dissociative attachment, with the electron on what is lost, in eV", "methods_and_checks": ["A threshold is the least energy that an electron has to bring for the parts at rest, with no barrier or resonance calculated, and a negative one means that the step gives out energy. Single points in PySCF, in a triple-zeta basis with diffuse functions (quadruple zeta for CCSD(T)), on ωB97X-D3(BJ) structures, with a shared spin–orbit shift and, unless the value is vertical, zero-point energy. A member may never have been made. Each ion has the lowest form that any start reached. Other isomers weren't searched for, and may lie lower. Thresholds of attachment aren't checked against measurements."], "members": [{"member": "e⁻ + HNO3 → HONO + O⁻", "ωB97M-V": 1.67, "PBE0-D3(BJ)": 1.98, "r²SCAN-D4": 2.01, "B2GP-PLYP-D3(BJ)": 1.73, "CCSD(T)": 1.64}, {"member": "e⁻ + FNO2 → FNO + O⁻", "ωB97M-V": 1.39, "PBE0-D3(BJ)": 1.76, "r²SCAN-D4": 1.77, "B2GP-PLYP-D3(BJ)": 1.45, "CCSD(T)": 1.34}, {"member": "e⁻ + ClNO2 → ClNO + O⁻", "ωB97M-V": 1.55, "PBE0-D3(BJ)": 1.83, "r²SCAN-D4": 1.8, "B2GP-PLYP-D3(BJ)": 1.59, "CCSD(T)": 1.5}], "agreement": {"margin": 0.05, "all methods": {"on_each_member's_sign": {"agree": 3, "disagree": 0}, "on_each_pair's_order": {"agree": 2, "disagree": 0, "too_close_to_tell": 1}}, "PBE0-D3(BJ) against ωB97M-V": {"on_each_member's_sign": {"agree": 3, "disagree": 0}, "on_each_pair's_order": {"agree": 3, "disagree": 0}, "mean_difference": 0.32, "mean_absolute_difference_as_percent_of_the_mean_size": 20.8, "mean_absolute_difference_in_changes_between_members_as_percent_of_their_mean_size": 32.1}, "r²SCAN-D4 against ωB97M-V": {"on_each_member's_sign": {"agree": 3, "disagree": 0}, "on_each_pair's_order": {"agree": 2, "disagree": 0, "too_close_to_tell": 1}, "mean_difference": 0.323, "mean_absolute_difference_as_percent_of_the_mean_size": 21.0, "mean_absolute_difference_in_changes_between_members_as_percent_of_their_mean_size": 46.4}, "B2GP-PLYP-D3(BJ) against ωB97M-V": {"on_each_member's_sign": {"agree": 3, "disagree": 0}, "on_each_pair's_order": {"agree": 3, "disagree": 0}, "mean_difference": 0.0533, "mean_absolute_difference_as_percent_of_the_mean_size": 3.5, "mean_absolute_difference_in_changes_between_members_as_percent_of_their_mean_size": 7.1}, "CCSD(T) against ωB97M-V": {"on_each_member's_sign": {"agree": 3, "disagree": 0}, "on_each_pair's_order": {"agree": 3, "disagree": 0}, "mean_difference": -0.0433, "mean_absolute_difference_as_percent_of_the_mean_size": 2.8, "mean_absolute_difference_in_changes_between_members_as_percent_of_their_mean_size": 7.1}}}, {"quantity": "the threshold at 0 K of dissociative ionisation, in eV", "methods_and_checks": ["A threshold is the least energy that an electron has to bring for the parts at rest, with no barrier or resonance calculated, and a negative one means that the step gives out energy. Single points in PySCF, in a triple-zeta basis with diffuse functions (quadruple zeta for CCSD(T)), on ωB97X-D3(BJ) structures, with a shared spin–orbit shift and, unless the value is vertical, zero-point energy. A member may never have been made. Each ion has the lowest form that any start reached. Other isomers weren't searched for, and may lie lower. The check that follows covers only the members that are marked as within it. On 16 measured thresholds of dissociative ionisation (of halomethanes, three hydrides and three carbonyls), ωB97M-V is off by a mean of 0.25 eV (2.1%), which passes the limit of 3% that was set beforehand, as do its trends."], "members": [{"member": "e⁻ + HNO3 → HONO⁺ (as loosely held pieces) + O + 2 e⁻", "note": "HONO⁺ has 1 stretched or broken O–N bond (2.27 Å). Without the long bond, its pieces are OH (Hirshfeld charge +0.18) and NO (Hirshfeld charge +0.82). So this value isn't comparable with an intact ion's. The methods disagree on the form of HONO⁺: another is lower in PBE0-D3(BJ) and r²SCAN-D4, by up to 0.24 eV.", "ωB97M-V": 13.9, "PBE0-D3(BJ)": 14.24, "r²SCAN-D4": 14.3, "B2GP-PLYP-D3(BJ)": 13.75, "CCSD(T)": 13.71}, {"member": "e⁻ + FNO2 → FNO⁺ (as loosely held pieces) + O + 2 e⁻", "note": "FNO⁺ has 1 stretched or broken N–F bond (2.60 Å). Without the long bond, its pieces are NO (Hirshfeld charge +0.94) and F (Hirshfeld charge +0.06). So this value isn't comparable with an intact ion's. CCSD(T) is unsure, since its triples move it by 0.61 eV for this value.", "ωB97M-V": 14.72, "PBE0-D3(BJ)": 15.17, "r²SCAN-D4": 15.51, "B2GP-PLYP-D3(BJ)": 14.55, "CCSD(T)": 14.42}, {"member": "e⁻ + ClNO2 → ClNO⁺ (as loosely held pieces) + O + 2 e⁻", "note": "ClNO⁺ has 1 stretched or broken N–Cl bond (2.63 Å). Without the long bond, its pieces are NO (Hirshfeld charge +0.81) and Cl (Hirshfeld charge +0.19). So this value isn't comparable with an intact ion's.", "ωB97M-V": 13.55, "PBE0-D3(BJ)": 13.9, "r²SCAN-D4": 14.11, "B2GP-PLYP-D3(BJ)": 13.43, "CCSD(T)": 13.37}], "agreement": {"margin": 0.05, "all methods": {"on_each_member's_sign": {"agree": 3, "disagree": 0}, "on_each_pair's_order": {"agree": 3, "disagree": 0}}, "PBE0-D3(BJ) against ωB97M-V": {"on_each_member's_sign": {"agree": 3, "disagree": 0}, "on_each_pair's_order": {"agree": 3, "disagree": 0}, "mean_difference": 0.38, "mean_absolute_difference_as_percent_of_the_mean_size": 2.7, "mean_absolute_difference_in_changes_between_members_as_percent_of_their_mean_size": 9.4}, "r²SCAN-D4 against ωB97M-V": {"on_each_member's_sign": {"agree": 3, "disagree": 0}, "on_each_pair's_order": {"agree": 3, "disagree": 0}, "mean_difference": 0.583, "mean_absolute_difference_as_percent_of_the_mean_size": 4.1, "mean_absolute_difference_in_changes_between_members_as_percent_of_their_mean_size": 33.3}, "B2GP-PLYP-D3(BJ) against ωB97M-V": {"on_each_member's_sign": {"agree": 3, "disagree": 0}, "on_each_pair's_order": {"agree": 3, "disagree": 0}, "mean_difference": -0.147, "mean_absolute_difference_as_percent_of_the_mean_size": 1.0, "mean_absolute_difference_in_changes_between_members_as_percent_of_their_mean_size": 4.3}, "CCSD(T) against ωB97M-V": {"on_each_member's_sign": {"agree": 3, "disagree": 0}, "on_each_pair's_order": {"agree": 3, "disagree": 0}, "mean_difference": -0.223, "mean_absolute_difference_as_percent_of_the_mean_size": 1.6, "mean_absolute_difference_in_changes_between_members_as_percent_of_their_mean_size": 10.3}}}, {"quantity": "the threshold at 0 K of dissociative attachment, with the electron on what remains, in eV", "methods_and_checks": ["A threshold is the least energy that an electron has to bring for the parts at rest, with no barrier or resonance calculated, and a negative one means that the step gives out energy. Single points in PySCF, in a triple-zeta basis with diffuse functions (quadruple zeta for CCSD(T)), on ωB97X-D3(BJ) structures, with a shared spin–orbit shift and, unless the value is vertical, zero-point energy. A member may never have been made. Each ion has the lowest form that any start reached. Other isomers weren't searched for, and may lie lower. Thresholds of attachment aren't checked against measurements."], "members": [{"member": "e⁻ + HNO3 → HONO⁻ + O", "ωB97M-V": 2.8, "PBE0-D3(BJ)": 2.96, "r²SCAN-D4": 3.01, "B2GP-PLYP-D3(BJ)": 2.7, "CCSD(T)": 2.72}, {"member": "e⁻ + FNO2 → FNO⁻ (much stretched) + O", "note": "FNO⁻ has 1 stretched or broken N–F bond (1.96 Å). Without the long bond, its pieces are NO (Hirshfeld charge -0.37) and F (Hirshfeld charge -0.63).", "ωB97M-V": 1.64, "PBE0-D3(BJ)": 1.85, "r²SCAN-D4": 1.94, "B2GP-PLYP-D3(BJ)": 1.49, "CCSD(T)": 1.55}, {"member": "e⁻ + ClNO2 → ClNO⁻ (as loosely held pieces) + O", "note": "ClNO⁻ has 1 stretched or broken N–Cl bond (2.88 Å). Without the long bond, its pieces are NO (Hirshfeld charge -0.14) and Cl (Hirshfeld charge -0.86). So this value isn't comparable with an intact ion's.", "ωB97M-V": 0.79, "PBE0-D3(BJ)": 1.09, "r²SCAN-D4": 1.27, "B2GP-PLYP-D3(BJ)": 0.75, "CCSD(T)": 0.74}], "agreement": {"margin": 0.05, "all methods": {"on_each_member's_sign": {"agree": 3, "disagree": 0}, "on_each_pair's_order": {"agree": 3, "disagree": 0}}, "PBE0-D3(BJ) against ωB97M-V": {"on_each_member's_sign": {"agree": 3, "disagree": 0}, "on_each_pair's_order": {"agree": 3, "disagree": 0}, "mean_difference": 0.223, "mean_absolute_difference_as_percent_of_the_mean_size": 12.8, "mean_absolute_difference_in_changes_between_members_as_percent_of_their_mean_size": 7.0}, "r²SCAN-D4 against ωB97M-V": {"on_each_member's_sign": {"agree": 3, "disagree": 0}, "on_each_pair's_order": {"agree": 3, "disagree": 0}, "mean_difference": 0.33, "mean_absolute_difference_as_percent_of_the_mean_size": 18.9, "mean_absolute_difference_in_changes_between_members_as_percent_of_their_mean_size": 13.4}, "B2GP-PLYP-D3(BJ) against ωB97M-V": {"on_each_member's_sign": {"agree": 3, "disagree": 0}, "on_each_pair's_order": {"agree": 3, "disagree": 0}, "mean_difference": -0.0967, "mean_absolute_difference_as_percent_of_the_mean_size": 5.5, "mean_absolute_difference_in_changes_between_members_as_percent_of_their_mean_size": 5.5}, "CCSD(T) against ωB97M-V": {"on_each_member's_sign": {"agree": 3, "disagree": 0}, "on_each_pair's_order": {"agree": 3, "disagree": 0}, "mean_difference": -0.0733, "mean_absolute_difference_as_percent_of_the_mean_size": 4.2, "mean_absolute_difference_in_changes_between_members_as_percent_of_their_mean_size": 2.0}}}]}